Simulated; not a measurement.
{"formula": "EuSe", "space_group": "Fm-3m", "property": "relaxed structure and formation energy", "method": {"name": "r²SCAN+rVV10", "program": "dft", "known_error": "On compounds with a large volume per atom in our tests, it missed measured formation enthalpies by 0.06 eV per atom and volumes by 1.7% on average. Its competing phases and elements may have used one too. Put on one zero, their energies agreed within 0.13 meV per atom in nine of ten, but about one magnetic run in fifty ended in another state."}, "notes": ["A learned potential took the relaxation's first steps, and DFT finished it. No distortion of lower symmetry was looked for, except any that an order of spins or orbitals brings, so the crystal may be unstable against one.", "The hull is built from a list of measured and predicted phases of these elements, in the same method. Most of those were relaxed by a learned potential and then loosely by DFT, which in a few left the potential's cell as it was.", "r²SCAN can make the volume of a compound of divalent Eu 5% too small."], "caution": "Some of these results are doubtful; see the notes after them.", "values": {"formation_energy_eV_per_atom": -2.353, "energy_above_hull_meV_per_atom": 0, "cohesive_energy_eV_per_atom": 4.9, "band_gap_eV": 0.0, "states_at_fermi_level_per_eV_per_atom": 0.28, "unenhanced_sommerfeld_coefficient_mJ_per_K2_per_mol_of_atoms": 0.66, "density_g_per_cm3": 6.83, "volume_Å3_per_atom": 28.07, "magnetic_order": "ferromagnetic", "kind_of_order_is_decided_in_this_method": true, "net_moment_μB_per_formula_unit": 7.0, "dimensions_of_bonding": 3, "is_polar": false, "nearest_neighbours_Å": {"Eu–Se": 3.04}, "neighbours": {"Eu": "6 Se at 3.04 Å [EuSe₆ octahedron]", "Se": "6 Eu at 3.04 Å"}, "lowest_mixture_of_other_formulas": [{"formula": "Eu3Se4", "space_group": "I-43d", "share_of_atoms": 0.875, "formation_energy_eV_per_atom": -2.085, "structure_is_by_analogy": true}, {"formula": "Eu", "share_of_atoms": 0.125}], "energy_above_that_mixture_meV_per_atom": -529}, "measured": ["Measured at an unlisted temperature: a = 6.191 Å (Wyckoff, Crystal Structures, volume 1, 1963; COD 9008634). The relaxed volume is 5.4% smaller.", "The measured magnetic order is antiferromagnetic, in a ↑↓↑↓ stacking of ferromagnetic (111) planes, at low temperature (quoted by Terry et al., AIP Advances, 2016).", "The measured Néel temperature is about 4.6 K (quoted by Serha et al., arXiv:2610.21733, 2026).", "The measured bulk modulus is 52 GPa (quoted by Wan et al., arXiv:1003.2039, 2010).", "A real order can be non-collinear, or repeat over a longer distance than any of the few arrangements that are calculated.", "Measured: band gap 1.8 eV (NaCl structure, 4f7 to 4f6(5d6s) gap).", "Measured: band gap 1.8 eV (NaCl structure, 4f7 to 4f6(5d6s)1 gap).", "Measured: cohesive energy 861.8 kJ/mol (atomisation enthalpy at 298.15 K, weighted average of three measurements, Knudsen effusion mass spectrometry).", "Measured: density 6.45 g/cm³ (halite).", "Measured: formation enthalpy -392.4 kJ/mol, or -2.033 eV/atom (rock-salt, 298 K).", "Measured: formation enthalpy -392.4 kJ/mol (rock-salt, 298 K).", "Measured: formation enthalpy -392.5 kJ/mol.", "Measured: optical gap 1.78 eV (rock-salt, 300 K).", "Measured: saturation moment per atom 3.5 μB (rock salt, 0 K, saturation magnetisation).", "Measured: saturation moment per atom 3.38 μB.", "Measured: volume 29.66 Å³/atom (diffraction)."], "structure": {"cell": {"a": 6.078}, "sites": [["Eu", "4a", 0, 0, 0], ["Se", "4b", 0.5, 0.5, 0.5]], "relaxed_in": "r²SCAN+rVV10", "before_relaxation": {"source": "a measured one from the Crystallography Open Database", "space_group": "Fm-3m", "cell": {"a": 6.191}, "sites": [["Eu", "4a", 0, 0, 0], ["Se", "4b", 0.5, 0.5, 0.5]]}}, "notes_on_the_results": {"notes": ["The states at the Fermi level are averaged over about 0.1 eV. Its bands overlap so little that this average may be what gives it most of them, so they and the Sommerfeld coefficient are only rough.", "Its volume ends 5% smaller than in the measured structure from which it began, which is beyond the usual error.", "The formation energy is relative to distorted bcc Eu (antiferromagnetic in r²SCAN+rVV10) and trigonal Se.", "Learned potentials relaxed some other structures of this formula and put them higher, and DFT didn't calculate them. The nearest are in space groups P6_3/mmc and Pm-3m, and are estimated to lie about 210 and 290 meV per atom higher.", "The relaxed crystal is itself among the listed phases, one from the Materials Project, and the Materials Project or the COD lists a sample in its space group.", "It has no gap, as the valence and conduction bands overlap, by at least 0.19 eV. r²SCAN puts europium's filled 4f states too high, which often closes a gap, and then makes its magnetic order unreliable. In that functional the crystal's electrons nearly fill whole bands, so the real one may well be a semiconductor.", "r²SCAN+rVV10 can choose the wrong magnetic order in a metal."]}, "run_times": {"relaxation_and_ground_state": ["r²SCAN+rVV10 single point, 5 runs (spin-polarised): from 5 s (2 atoms, 12×12×12 k-mesh, light settings) to 12 s (4 atoms, 864 k-points, light settings) on 4 vCPUs (AMD EPYC), summing to 39 s.", "r²SCAN+rVV10 single point, 3 runs (8 atoms, spin-polarised): from 7 s (432 k-points, light settings) to 16 s (1,024 k-points) on 16 vCPUs (AMD EPYC), summing to 30 s.", "r²SCAN+rVV10 relaxation (2 atoms, 12×12×12 k-mesh, spin-polarised, 4 steps): 10 s on 4 vCPUs (AMD EPYC).", "r²SCAN+rVV10 relaxation, 2 runs (spin-polarised): 6 s (2 atoms, 16×16×16 k-mesh, 3 steps) and 18 s (4 atoms, 2,048 k-points, 4 steps) on 16 vCPUs (AMD EPYC).", "r²SCAN+rVV10 single point with band energies, 4 runs (2 atoms, 16×16×16 k-mesh, spin-polarised): from 9 s (bands at 8 k-points) to 16 s (bands at 413 k-points) on 4 vCPUs (AMD EPYC), summing to 46 s.", "Together these used 21 vCPU-minutes."]}}